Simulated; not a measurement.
{"material": "amorphous SiO₂/largely crystalline HfO₂ with an oxide layer of La, at 3.6×10¹⁴ cations/cm²", "family": "thinner and thicker dipole layers between amorphous silica and largely crystalline hafnia", "design": {"dopant": "La", "codopant": null, "share": 50, "cations": 4}, "added_cations_1e14_per_cm2": {"La": 3.63}, "method": "Learned potentials made this structure. NEP89 quenched the two films, and PET-MAD relaxed them, and then, with every mass set to 25 u, melted the middle of the stack at 5000 K, held it at 3200 K for 4.5 ps, cooled it to 1400 K in 9 ps and then to 100 K, and relaxed it. r²SCAN at 500 eV (PAW, Γ point, dipole correction) then relaxed it for up to 12 steps, towards 0.12 eV/Å. Atoms tagged 0 stayed where the potentials put them, and those tagged 2 moved as one body. The undoped stacks' and crystalline oxides' values were calculated beforehand in the DFT code, with the same PAW files. A threshold shift is the vacuum step of a blank, which is the same stack with a layer of HfO₂, less this stack's. The blank's layer has as many cations as this one. What HSE06 adds to the blank is taken from a blank with eight. No cell was tested for whether bonds still join the silica to the hafnia.", "check_against_measurements": "At this dose the method failed its check. With La, Al and Y, mean shifts from the blank were 0.165 V off, where predicting no shift gives 0.166, though the three came out in the measured order. From the stack with no layer, which wasn't the check's zero, they were 0.05 V off. The measured values were interpolated or scaled from other doses, and the other elements and quantities are unchecked at this one. Measured with La alone, in other stacks: −55 mV for each 10¹⁴/cm² (Suarez-Segovia et al., IEEE Electron Device Letters), and −0.35 V from a cap of unknown dose (Sato et al., VLSI Symposium 2008).", "limits": "There is no silicon channel, gate metal or fixed charge, and the layer was put at the interface by hand. The potentials have no explicit long-range electrostatics. PET-MAD's energies favour large dipoles more than r²SCAN's do, so it probably exaggerates differences between layers. The slab's free faces can set its gap. The melt's height is fixed by an assumed volume for each oxide, which the added thickness mostly repeats.", "note": "This is one small glass. Its step scatters from glass to glass by 0.6 to 1.2 V, depending on the layer, so only the mean of many is a prediction. A state's shares are as the DFT code divides it among the atoms, and another division would give other shares.", "zero_of_the_shifts": "The blank only adds HfO₂ to HfO₂, which should shift nothing, yet its vacuum step lies 0.21 ± 0.05 V from that of the stack with no layer, for an unknown cause. So the zero of these shifts is unsure by about that much, and those from the blank were mostly more negative than the measured ones.", "threshold_shift_of_all_cells_V": {"mean": -0.358, "standard_error": 0.069, "cells": 128, "mean_from_the_stack_with_no_layer": -0.145}, "r2SCAN": {"vacuum_step_hafnia_less_silica_eV": -1.066, "slab_gap_eV": 4.089, "highest_filled_state_shares": {"O": 0.93, "Si": 0.03, "Hf": 0.02, "La": 0.03}, "lowest_empty_state_shares": {"O": 0.41, "Si": 0.0, "Hf": 0.5, "La": 0.09}, "threshold_shift_V": 0.407, "largest_force_left_eV_per_angstrom": 0.084, "dopants": {"La": {"effective_coordination_number": 5.39, "oxygen_bond_angstrom": 2.434, "share_of_its_oxygens_on_Si": 0.5, "share_of_its_oxygens_on_Hf": 0.8}}, "Si_O_Si_bridges": 40, "oxygens_on_one_Si": 16, "O_O_bonds": 0}, "structure_from_the_learned_potentials": {"cell_angstrom": [10.5, 10.5, 28.0], "elements": "O O Si O O Si O O O O Si Si O Si O O Si Si Si O Si O O O Si Si O O O O Si Si O O O O Si O O O O O Si O Si Si O Si O O O O Si O O O O O O O O Si O Si Si Si O O Si O O O O O Hf O O O O O O Hf Hf Hf Hf O Hf Hf O O O O O O O Hf O Hf O O O O O O Hf O Hf Hf O O Hf O Hf O O O O O Hf Hf Hf O O Hf O O O Hf O O O Hf Hf O O Hf O O O O Hf Hf O O O La La O O O La La O O", "tags": "1001110011011110011100101001010001101000000101000011000101100111111101012112212121111221111122222121122112221122212211111111222211122122121122221111111111", "positions_angstrom": [[9.728, 2.833, 11.847], [4.109, 6.675, 7.356], [1.584, 4.051, 7.88], [0.78, 0.473, 12.171], [5.745, 7.133, 11.1], [2.541, 5.328, 10.532], [2.352, 7.379, 5.603], [8.678, 5.124, 7.497], [2.492, 0.923, 10.007], [8.737, 3.329, 9.549], [1.629, 8.667, 6.324], [6.428, 8.018, 12.303], [0.412, 6.284, 16.854], [2.116, 8.358, 9.486], [5.71, 2.48, 15.257], [1.655, 8.47, 7.95], [7.398, 9.168, 8.413], [5.778, 1.048, 15.993], [1.04, 0.402, 10.588], [7.972, 7.55, 12.488], [3.836, 0.393, 6.181], [2.869, 3.189, 7.412], [6.351, 9.646, 12.014], [0.127, 3.354, 7.715], [5.085, 8.784, 15.008], [7.943, 5.652, 6.133], [7.91, 9.407, 5.313], [1.007, 9.245, 10.344], [6.96, 10.434, 7.492], [2.142, 6.898, 10.172], [5.672, 6.67, 7.776], [6.789, 10.482, 5.872], [5.194, 10.15, 5.631], [3.547, 9.131, 9.568], [6.693, 4.759, 14.615], [5.534, 3.272, 6.538], [9.732, 6.87, 15.859], [0.074, 8.82, 5.836], [6.182, 8.06, 8.472], [6.534, 6.389, 6.445], [7.602, 4.289, 5.26], [2.514, 9.981, 5.929], [3.943, 3.288, 6.182], [5.28, 0.56, 10.074], [9.007, 8.393, 6.038], [6.694, 0.118, 10.774], [3.984, 0.674, 7.787], [2.973, 6.073, 6.35], [8.116, 2.613, 7.163], [3.692, 1.853, 5.428], [2.252, 5.946, 14.36], [1.776, 4.382, 9.465], [9.042, 3.619, 8.011], [3.614, 4.779, 5.528], [7.008, 1.477, 5.227], [4.128, 5.162, 10.514], [8.846, 6.849, 5.486], [8.881, 7.953, 16.764], [2.137, 4.827, 12.01], [8.65, 8.45, 7.637], [5.913, 5.393, 8.744], [3.848, 0.226, 9.349], [10.222, 1.108, 9.903], [1.236, 5.121, 13.343], [9.091, 2.126, 10.565], [5.694, 5.585, 10.432], [8.559, 2.707, 14.152], [6.703, 4.724, 11.29], [7.038, 2.917, 5.997], [7.697, 9.661, 9.885], [1.665, 5.462, 7.102], [7.693, 1.373, 11.033], [0.412, 5.978, 22.766], [0.879, 1.223, 15.044], [2.979, 4.454, 18.352], [8.052, 7.719, 20.758], [5.331, 0.724, 20.953], [0.04, 6.089, 12.806], [8.096, 2.468, 22.712], [9.711, 9.151, 19.081], [0.406, 2.478, 22.772], [10.166, 1.655, 13.515], [3.23, 0.753, 18.477], [0.667, 7.394, 18.715], [2.149, 7.444, 15.74], [0.404, 9.481, 22.773], [6.804, 4.219, 22.339], [4.739, 7.622, 18.169], [0.178, 7.975, 14.965], [2.819, 3.821, 16.345], [4.012, 9.356, 19.027], [3.447, 8.717, 14.968], [8.052, 4.217, 20.754], [8.096, 9.464, 22.718], [5.331, 4.224, 20.949], [1.554, 7.729, 22.344], [0.081, 0.726, 20.956], [1.148, 2.824, 16.213], [2.802, 7.735, 20.757], [6.944, 9.677, 18.645], [8.986, 5.745, 15.082], [8.052, 0.716, 20.76], [5.331, 7.727, 20.951], [6.29, 2.555, 19.213], [7.462, 1.152, 18.784], [0.079, 7.729, 20.957], [4.216, 2.475, 21.238], [6.802, 7.72, 22.342], [3.46, 6.551, 16.936], [7.32, 1.286, 16.696], [1.552, 0.729, 22.347], [8.101, 5.963, 22.712], [9.467, 2.473, 21.241], [0.845, 3.702, 14.1], [5.655, 2.472, 22.766], [2.847, 9.48, 22.717], [1.091, 3.624, 18.18], [9.166, 2.332, 19.107], [6.188, 4.561, 18.829], [8.005, 8.059, 18.604], [9.679, 4.129, 18.344], [7.769, 4.362, 17.601], [5.544, 8.131, 16.423], [7.609, 3.389, 15.715], [2.802, 4.227, 20.753], [2.852, 5.979, 22.708], [2.85, 2.482, 22.715], [9.469, 5.973, 21.24], [9.689, 3.225, 16.514], [5.049, 4.334, 17.32], [4.397, 5.804, 19.216], [9.465, 9.476, 21.244], [6.801, 0.719, 22.344], [1.597, 1.076, 17.443], [5.658, 5.973, 22.763], [4.219, 5.976, 21.235], [6.55, 6.695, 18.555], [0.081, 4.224, 20.955], [1.818, 5.975, 19.074], [9.42, 10.34, 14.033], [1.557, 4.226, 22.342], [4.215, 9.476, 21.242], [5.654, 9.472, 22.77], [2.802, 0.733, 20.76], [5.704, 10.292, 14.958], [10.335, 10.126, 16.383], [8.366, 4.921, 12.858], [5.611, 7.884, 13.731], [1.48, 8.644, 17.322], [3.653, 2.592, 19.102], [4.518, 4.751, 15.097], [10.035, 8.568, 12.709], [4.662, 0.813, 17.124], [9.468, 6.164, 19.091]]}, "structure_after_r2SCAN": {"cell_angstrom": [10.5, 10.5, 28.0], "elements": "O O Si O O Si O O O O Si Si O Si O O Si Si Si O Si O O O Si Si O O O O Si Si O O O O Si O O O O O Si O Si Si O Si O O O O Si O O O O O O O O Si O Si Si Si O O Si O O O O O Hf O O O O O O Hf Hf Hf Hf O Hf Hf O O O O O O O Hf O Hf O O O O O O Hf O Hf Hf O O Hf O Hf O O O O O Hf Hf Hf O O Hf O O O Hf O O O Hf Hf O O Hf O O O O Hf Hf O O O La La O O O La La O O", "tags": "1001110011011110011100101001010001101000000101000011000101100111111101012112212121111221111122222121122112221122212211111111222211122122121122221111111111", "positions_angstrom": [[9.701, 2.85, 11.837], [4.109, 6.675, 7.356], [1.584, 4.051, 7.88], [0.779, 0.507, 12.165], [5.702, 7.121, 11.108], [2.522, 5.33, 10.53], [2.352, 7.379, 5.603], [8.678, 5.124, 7.497], [2.479, 0.926, 9.993], [8.724, 3.335, 9.544], [1.629, 8.667, 6.324], [6.372, 8.024, 12.304], [0.338, 6.33, 16.868], [2.113, 8.365, 9.49], [5.673, 2.502, 15.268], [1.655, 8.47, 7.95], [7.398, 9.168, 8.413], [5.742, 1.064, 15.994], [1.03, 0.412, 10.584], [7.913, 7.552, 12.494], [3.836, 0.393, 6.181], [2.869, 3.189, 7.412], [6.314, 9.644, 11.993], [0.127, 3.354, 7.715], [5.026, 8.81, 15.009], [7.943, 5.652, 6.133], [7.91, 9.407, 5.313], [1.004, 9.258, 10.339], [6.96, 10.434, 7.492], [2.133, 6.899, 10.159], [5.672, 6.67, 7.776], [6.789, 10.482, 5.872], [5.194, 10.15, 5.631], [3.547, 9.13, 9.567], [6.656, 4.756, 14.593], [5.534, 3.272, 6.538], [9.671, 6.909, 15.856], [0.074, 8.82, 5.836], [6.182, 8.06, 8.472], [6.534, 6.389, 6.445], [7.602, 4.289, 5.26], [2.514, 9.981, 5.929], [3.943, 3.288, 6.182], [5.271, 0.568, 10.061], [9.007, 8.393, 6.038], [6.678, 0.12, 10.766], [3.984, 0.674, 7.787], [2.973, 6.073, 6.35], [8.116, 2.613, 7.163], [3.692, 1.853, 5.428], [2.192, 5.983, 14.353], [1.768, 4.376, 9.463], [9.042, 3.619, 8.011], [3.614, 4.779, 5.528], [7.008, 1.477, 5.227], [4.108, 5.156, 10.5], [8.846, 6.849, 5.486], [8.804, 7.98, 16.756], [2.105, 4.846, 12.008], [8.65, 8.45, 7.637], [5.913, 5.393, 8.744], [3.838, 0.226, 9.348], [10.206, 1.11, 9.896], [1.192, 5.153, 13.331], [9.077, 2.131, 10.558], [5.673, 5.577, 10.427], [8.531, 2.73, 14.163], [6.676, 4.706, 11.276], [7.038, 2.917, 5.997], [7.69, 9.662, 9.884], [1.665, 5.462, 7.102], [7.686, 1.368, 11.026], [0.31, 6.019, 22.764], [0.817, 1.261, 15.049], [2.901, 4.493, 18.342], [7.951, 7.76, 20.755], [5.23, 0.765, 20.95], [-0.001, 6.113, 12.778], [7.995, 2.508, 22.71], [9.628, 9.193, 19.072], [0.305, 2.519, 22.769], [10.132, 1.671, 13.505], [3.17, 0.794, 18.468], [0.602, 7.444, 18.731], [2.096, 7.463, 15.751], [0.303, 9.522, 22.77], [6.703, 4.259, 22.337], [4.677, 7.653, 18.171], [0.128, 8.001, 14.964], [2.751, 3.856, 16.333], [3.92, 9.386, 19.024], [3.39, 8.736, 14.97], [7.951, 4.257, 20.752], [7.995, 9.505, 22.716], [5.23, 4.264, 20.947], [1.453, 7.77, 22.341], [-0.02, 0.767, 20.953], [1.083, 2.865, 16.214], [2.7, 7.776, 20.754], [6.859, 9.698, 18.658], [8.94, 5.768, 15.084], [7.95, 0.756, 20.757], [5.23, 7.768, 20.949], [6.208, 2.568, 19.219], [7.389, 1.182, 18.787], [-0.022, 7.769, 20.954], [4.115, 2.515, 21.236], [6.701, 7.76, 22.34], [3.403, 6.572, 16.936], [7.284, 1.288, 16.689], [1.451, 0.769, 22.344], [8.0, 6.004, 22.71], [9.366, 2.514, 21.239], [0.788, 3.742, 14.083], [5.554, 2.513, 22.764], [2.746, 9.521, 22.715], [1.026, 3.663, 18.17], [9.083, 2.375, 19.11], [6.112, 4.581, 18.83], [7.926, 8.085, 18.598], [9.618, 4.174, 18.348], [7.7, 4.386, 17.613], [5.482, 8.169, 16.426], [7.575, 3.413, 15.72], [2.701, 4.268, 20.751], [2.751, 6.02, 22.705], [2.748, 2.523, 22.713], [9.368, 6.014, 21.238], [9.629, 3.268, 16.527], [4.984, 4.355, 17.321], [4.323, 5.836, 19.215], [9.364, 9.516, 21.242], [6.7, 0.76, 22.342], [1.537, 1.119, 17.444], [5.557, 6.013, 22.761], [4.118, 6.016, 21.233], [6.479, 6.717, 18.546], [-0.02, 4.264, 20.953], [1.741, 6.015, 19.072], [9.381, 10.365, 13.99], [1.456, 4.267, 22.339], [4.114, 9.517, 21.24], [5.553, 9.513, 22.768], [2.701, 0.774, 20.758], [5.648, 10.319, 14.948], [10.276, 10.148, 16.388], [8.337, 4.919, 12.855], [5.547, 7.917, 13.724], [1.418, 8.675, 17.324], [3.575, 2.634, 19.096], [4.475, 4.743, 15.086], [9.977, 8.568, 12.693], [4.62, 0.847, 17.126], [9.387, 6.209, 19.094]]}, "run_times": ["melt and quench of 2 cells with the learned potential PET-MAD, 64 runs (154 atoms): 1,943 to 4,357 s each on 4 vCPUs (AMD EPYC, Intel Xeon).", "r²SCAN relaxation, 128 runs (154 atoms): 103 to 865 s each on 16 vCPUs (AMD EPYC, Intel Xeon).", "HSE06 single point, 4 runs (154 atoms): 361 to 417 s each on 16 vCPUs (AMD EPYC)."]}